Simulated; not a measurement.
{"formula": "Mg2InSbN4", "space_group": "Pmn2_1", "property": "point defect", "of": {"defect": "Mg on In's site"}, "method": {"name": "HSE06 supercell at one k-point, with the atoms held where r²SCAN left them after a search in PBEsol, and corrected for its size", "program": "VASP 6.6.1, with our DFT code for the band gap and the permittivities, and pydefect 0.10.1 for the correction", "known_error": "This sort of defect wasn't checked systematically, but donors' levels deeper than 0.1 eV were 0.3 eV from measured ones on average, and anion vacancies' 0.5 eV; it binds localised holes less deeply than our study in r²SCAN, by up to 2 eV in the widest gaps."}, "notes": ["Charges from +3 to −1 were calculated, in a supercell of 64 atoms whose images lie 10.6 Å apart. There, at one mean-value k-point, away from Γ, VASP relaxed 16 defect structures with PBEsol, and then, with r²SCAN, the best at each charge that the defect held. A relaxation stops, often at its first step in the second functional, once it is predicted to gain under 4 meV more in the first or 8 meV in the second, and that gain is counted. One that runs out of steps may have up to 50 meV left. The size correction (after Kumagai and Oba) uses a static permittivity of 8.4 to 10.4 by axis.", "VASP then ran HSE06 on four of the defect's structures and on the perfect cell, with the atoms held. Those are the states that were stable in r²SCAN or might become so, and the hybrid hasn't tested any other charge. The valence-band top is the perfect cell's highest level, moved by r²SCAN's step from its k-point to the true top, and the gap of 2.2 eV is HSE06's by our DFT code. These values leave out spin–orbit coupling, which hardly changes the ground state's gap.", "Only the nearest neighbours are listed, so longer bonds may be left out.", "The remaining notes are on the crystal's structure and ground state.", "The gap in r²SCAN is typically 20 to 30% too narrow, by our tests."], "caution": "Some of these results are doubtful; see the notes after them.", "values": {"host_band_gap_eV": 2.24, "stable_charges": null, "transition_levels": [{"charges": "+2/0", "above_valence_band_eV": null, "below_conduction_band_eV": null}, {"charges": "0/-1", "above_valence_band_eV": 0.41, "below_conduction_band_eV": 1.84}]}, "structure": {"cell": {"a": 6.831, "b": 5.943, "c": 5.486}, "sites": [["Mg", "4b", 0.2492, 0.167, 0], ["In", "2a", 0, 0.3351, 0.4989], ["Sb", "2a", 0, 0.6701, 0.9952], ["N", "2a", 0, 0.349, 0.1022], ["N", "2a", 0, 0.6779, 0.632], ["N", "4b", 0.2355, 0.8337, 0.1177]], "relaxed_in": "r²SCAN", "starting_structure": "a calculated one from the Alexandria database"}, "ground_state": {"method": "r²SCAN", "program": "our DFT code", "energy_above_hull_meV_per_atom": 7, "magnetic_order": "none"}, "notes_on_the_results": {"notes": ["The study in r²SCAN has these doubts. The closed shell at a charge of +1 came out unstable beside a stable open one, from whose structure it wasn't started. So a lower form or spin of it may have been missed, and its energy and levels aren't settled. The hybrid ran only on its structures, so a level beside a charge of +1 isn't settled here either.", "As the Fermi level rises through the gap, the defect's charge seems to go from +2 to 0, then −1. (+2/0) isn't settled, and came out 0.23 eV above the valence-band top and 2.01 eV below the conduction-band bottom. It takes more than one electron at once (negative U), and there the charge +1 lies 0.42 eV higher. (0/−1) lies 0.41 eV above the valence-band top and 1.84 eV below the conduction-band bottom.", "Counting from the valence-band top, the study from r²SCAN's energies, in the same gap, has (+2/0) unsettled at 0.09 eV; (0/−1) at 0.56 eV. That study's energy at a charge of 0 isn't plain r²SCAN's, whose self-interaction tends to spread a carrier. The trapped hole's energy is taken from its orbital, as calculated in the same structure without that carrier. Not all of that study's levels are settled.", "At a charge of −1, it has 4 N at 2.11 Å, where In had 4 N at 2.17 Å. At a charge of 0, with one unpaired electron and 55% of the atoms' spin on one N, it has 4 N at 2.07 to 2.23 Å, where In had 4 N at 2.17 Å. At a charge of +2, with one unpaired electron and 84% of the atoms' spin on two N, it has 4 N at 1.98 to 2.17 Å, where In had 4 N at 2.17 Å, and lies 0.4 Å off the site, and 2 N atoms have moved 1.1 to 1.2 Å off their sites, and two N have formed a bond of 1.35 Å.", "At a charge of +1, HSE06 leaves a force of 0.8 eV/Å, net of any in the perfect cell, on an atom of a localised state that misses being stable by 0.42 eV, so that state might gain up to some tenths of an eV by relaxing. With self-interaction taken out, the study in r²SCAN traps a hole 0.56 eV from the valence-band top, at a charge of 0. Methods can differ by half an eV or more on such a carrier, even on one structure.", "That near the valence-band top, and at so high a charge, (+2/0) may not lie in the gap at all, given the error of the correction for the cell's size."]}, "run_times": {"this_property": ["Our DFT code, r²SCAN single point (16 atoms, 48 k-points): 11 s on 4 vCPUs (AMD EPYC).", "Our DFT code, HSE06 single point (16 atoms, 54 k-points): 61 s on 16 vCPUs (AMD EPYC).", "Our DFT code, r²SCAN single point with band energies (16 atoms, 108 k-points, bands at 4 k-points): 18 s on 4 vCPUs (AMD EPYC).", "Our DFT code, r²SCAN DFPT Γ-point phonons, permittivity and Born charges with their ground state (16 atoms, 72 k-points, 336-point k-mesh for the density and further k-points of its own for the field's response): 2.9 min on 16 vCPUs (AMD EPYC).", "pydefect, finite-size charge corrections, 23 runs: 2 to 3 s each on 4 vCPUs, summing to 60 s.", "Its runs, timed or not, include those on the perfect crystal, and the semilocal search for the defect's structures."]}}